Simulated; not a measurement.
{"formula": "Pd5Pt2Au", "space_group": "C2/m", "property": "orbital make-up of the electronic states", "method": {"name": "r²SCAN, with Löwdin's projections of the states", "program": "our DFT code", "known_error": "In our tests on 61 crystals, our DFT code and VASP agreed within 0.05 eV on a centre and 1 point on a share nine times in ten, but another choice of orbitals often changes a share by 10 to 60% of itself, and typically moves a centre by 0.1 eV, or by 0.3 for an early metal's d and 0.7 for a metal's p."}, "notes": ["Our DFT code projects the states on free atoms' orbitals, made orthogonal by Löwdin's method, and our own script averages over energy, so counts and shares are approximate.", "A shell's centre is the mean energy of the middle 80% of its filled states, over all its element's atoms, and its marks are the means around their 10% and 90% points. Its count includes its share of the bonds, so a formally empty shell has one too.", "Energies are from the Fermi level, and states are counted down to −12 eV. A shell may have gaps between its marks, so its centre is a mean and needn't be a level. Weight in a distant band can pull a mark far out, and the centre too.", "Densities of states are of both spins, and are converged to about 5%, except beside narrow peaks and in dips. Those at the Fermi level are averaged over about 0.1 eV, so beside a steep edge they take in its tail.", "The rest of the states lies in shells that aren't named, such as most elements' outer s, or in no orbital, as between the atoms. Most metals' empty p shells aren't projected on, so their neighbours' counts and shares take in part of that weight.", "These states are calculated without spin–orbit coupling, which would split Au 5d and Pt 5d."], "caution": "The crystal's structure or ground state is in some doubt; see the notes after the results.", "values": {"filled_shells": {"Pd 4d": {"electrons_per_atom": 9.2, "centre_eV": -2.59, "lower_mark_eV": -4.9, "upper_mark_eV": -0.7}, "Pt 5d": {"electrons_per_atom": 9.0, "centre_eV": -2.73, "lower_mark_eV": -5.0, "upper_mark_eV": -0.6}, "Au 5d": {"electrons_per_atom": 9.7, "centre_eV": -4.19, "lower_mark_eV": -5.7, "upper_mark_eV": -1.5}}, "states_at_the_fermi_level_per_eV_per_atom": 1.42, "mean_states_per_eV_per_atom_in_ranges_from_the_fermi_level": {"−1.5 to 0 eV": 1.83, "−0.3 to 0 eV": 1.42, "0 to 0.3 eV": 1.1, "0 to 1.5 eV": 0.45}, "shares_at_the_fermi_level_percent": {"Pd 4d": 59, "Pt 5d": 32, "Au 5d": 4, "the rest": 5}, "states_at_the_fermi_level_per_eV_per_atom_of_its_element": {"Pd 4d": 1.33, "Pt 5d": 1.84, "Au 5d": 0.45}}, "structure": {"cell": {"a": 7.31, "b": 4.697, "c": 7.319, "beta": 100.08}, "sites": [["Pd", "2a", 0, 0, 0], ["Pd", "4i", 0.1245, 0, 0.3726], ["Pd", "4i", 0.3747, 0, 0.1231], ["Pt", "4i", 0.2488, 0, 0.7531], ["Au", "2d", 0, 0.5, 0.5]], "relaxed_in": "r²SCAN", "starting_structure": "a calculated one from the Alexandria database"}, "ground_state": {"method": "r²SCAN", "program": "our DFT code", "energy_above_hull_meV_per_atom": 81, "magnetic_order": "ferromagnetic", "kind_of_order_is_decided_in_this_method": false}, "notes_on_the_results": {"notes": ["Within 1.5 eV of the Fermi level the density of states, per eV and atom and averaged over about 0.1 eV, is highest (2.58) at −1.25 eV. Within 1.5 eV of the Fermi level it is lowest (0.23) at +1.05 eV.", "The remaining notes are on the crystal's structure and ground state.", "The magnetic order is undecided, since the lowest states are too close to rank with confidence. DFT often gives a metal weak moments that the real one lacks, so this one's may not be real.", "Spin–orbit coupling takes the ground state's largest spin moment from 0.28 to 0.07 μB."]}, "run_times": {"this_property": ["Our DFT code, r²SCAN single point with density of states (8 atoms, 405 k-points, 2,601-point k-mesh for the density of states, spin-polarised): 83 s on 16 vCPUs (AMD EPYC)."]}}